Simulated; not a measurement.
{"material": "Pd₂B on Ge(001)", "family": "metallic compounds on silicon and germanium", "design": {"semiconductor": "Ge", "face": "(001)", "contact": "Pd2B"}, "name": "Pd₂B on Ge(001)", "semiconductor": "Ge", "semiconductor_face": "(001)", "contact": "Pd2B", "contact_structure": "relaxed from COD 1511294", "contact_space_group": "Pnnm", "spin": "none, so any magnetic order is left out", "terminating_element": null, "segregated_element": null, "method": "Periodic cells of alternating semiconductor and contact, each with two interfaces and its own orientation of the contact, which takes the strain. The learned potential PET-MAD chose each cell's endings and arrangement. Our DFT code then relaxed all but the semiconductor's middle in r²SCAN (PAW, 480 eV). A barrier joins r²SCAN's Fermi level to the bulk's HSE06 band edges through the electrostatic potential in that middle, with spin–orbit coupling in the valence edge. It and the interface energy are means of the cell's two interfaces. The interface energy is against the bulk semiconductor and the strained contact, whose strain energy is the learned potential's, at the chemical potentials given, which are in the middle of any range that is left free, and against the pure element for any added atoms. That with no reservoir has each cell at the potentials that favour it least, of those that the two crystals allow. A relaxation has settled once its forces are under 0.12 eV/Å and the next step promises under 0.03 eV, or once they are under 0.35 eV/Å and two steps have gained under 0.03 eV.", "check_against_measurements": {"summary": "This method failed its comparison with measurements on such contacts. Against published barriers of 12 compound contacts on Si and Ge, half of them sputtered nitrides and most with one reading, it was 0.30 eV off (root mean square). The difference between two contacts was 0.36 eV off, which is worse than the 0.26 eV of predicting none, and had the right sign in only 7 of 18 pairs that differ by 0.2 eV or more. Three of the nitrides, including the worst miss, had an amorphous layer at the interface, which the calculation lacks, but it fails without them too. SiGe and interface energies are unchecked. So these values are this method's, and aren't known to be a real contact's.", "properties": {}}, "known_limit": "In the comparison with measurements, six of the seven contacts on Ge whose electron barriers were calculated under 0.35 eV measure 0.49 to 0.60 eV. So a low calculated electron barrier on Ge, or a high one for holes, is probably not a real contact's.", "notes": ["every interface is clean and at 0 K; the search lets the outer 3 to 4 Å of each crystal mix, which for a reactive metal can take up most or all of the contact, as that may be only 11 Å thick", "the search is short and can miss the lowest arrangement, and the barriers have no image lowering or band bending", "the k-mesh is shifted to leave out the zone's centre, so states at a band's very edge aren't sampled; a negative barrier means that the Fermi level lies in the band, and its size is rough", "VASP supplied the band edges' small steps from the k-mesh to the true extrema, and the spin–orbit shift"], "caution": "Some of these results are doubtful; see the notes after them.", "electron_barrier_eV": 0.56, "hole_barrier_eV": 0.1, "hse06_band_gap_eV": 0.65, "interface_energy_J_per_m2": 0.28, "interface_energy_with_no_reservoir_J_per_m2": 0.63, "values_are": "means over the cells", "cells_without_a_result": 0, "barrier_standard_error_eV": 0.1, "barrier_standard_error_is": "from the 0.14 eV by which such a contact's cells usually scatter", "chemical_potentials_against_the_elements_eV": {"Ge": 0.0, "Pd": -0.21, "B": -0.43}, "cells": [{"contact_face": "(110)", "contact_strains_percent": [5.0, -6.7], "area_angstrom2": 64.4, "formula": "B18Ge63Pd52", "electron_barrier_eV": 0.57, "hole_barrier_eV": 0.09, "interface_energy_J_per_m2": 0.03, "rough_electron_barriers_at_the_semiconductors_upper_and_lower_faces_from_the_field_in_its_middle_eV": [0.63, 0.51], "depth_of_the_deepest_atom_whose_bonding_differs_from_the_bulks_angstrom": 4.3, "k_mesh": [4, 4, 1], "largest_force_eV_per_angstrom": 0.05, "relaxation_settled": true, "thickest_mixed_layer_angstrom": 2.0, "contact_atoms": 70, "contact_atoms_over_3.6_angstrom_from_the_semiconductors": 32, "structure_from_the_learned_potential": {"lattice_angstrom": [[-8.027, 0.0, 0.0], [-4.013, -8.027, 0.0], [0.075, 3.943, 36.169]], "species": ["B", "B", "B", "B", "B", "B", "Pd", "Pd", "Pd", "Pd", "Pd", "Pd", "Pd", "Ge", "Ge", "Ge", "Ge", "Pd", "Pd", "Pd", "Pd", "Pd", "Pd", "Pd", "Ge", "Ge", "Ge", "Ge", "Ge", "Ge", "Ge", "Ge", "Ge", "Ge", "Ge", "Ge", "Ge", "Ge", "Ge", "Ge", "Ge", "Ge", "Ge", "Ge", "Ge", "Ge", "Ge", "Ge", "Ge", "Ge", "Ge", "Ge", "Ge", "Ge", "Ge", "Ge", "Ge", "Ge", "Ge", "Ge", "Ge", "Ge", "Ge", "Ge", "Ge", "Ge", "Ge", "Ge", "Ge", "Ge", "Ge", "Ge", "Ge", "Ge", "Ge", "Ge", "Ge", "Ge", "Ge", "Pd", "Pd", "Pd", "Pd", "Ge", "Ge", "Pd", "Ge", "Ge", "Pd", "Pd", "Pd", "Pd", "Pd", "Pd", "Pd", "Pd", "Pd", "B", "B", "B", "B", "B", "B", "Pd", "Pd", "Pd", "Pd", "Pd", "Pd", "Pd", "Pd", "Pd", "Pd", "Pd", "Pd", "B", "B", "B", "B", "B", "B", "Pd", "Pd", "Pd", "Pd", "Pd", "Pd", "Pd", "Pd", "Pd", "Pd", "Pd", "Pd"], "cartesian_positions_angstrom": [[-10.753, -6.275, -14.008], [-5.408, -0.932, -13.986], [-4.01, -3.553, -14.056], [-1.396, -1.059, -14.066], [-7.995, -3.662, -14.039], [-6.694, -6.344, -14.036], [-5.996, -2.858, -13.628], [-7.332, -0.146, -13.605], [-4.638, -5.491, -13.516], [-6.208, -7.814, -12.651], [-8.694, -2.356, -12.576], [-7.504, -5.105, -12.53], [-3.603, -2.857, -12.072], [-9.724, -4.379, -11.4], [-5.746, -3.894, -11.204], [-4.096, -7.53, -11.146], [-3.918, -0.539, -10.99], [-6.424, -1.318, -11.027], [-9.431, -6.71, -10.589], [-6.309, -6.411, -10.202], [-3.752, -5.182, -10.279], [-1.808, -1.467, -10.15], [-7.842, -3.598, -9.9], [-4.563, -2.571, -9.343], [-2.185, -3.599, -8.767], [-5.927, -0.291, -8.706], [-6.039, -4.672, -8.424], [-5.975, -7.934, -8.33], [-8.146, -4.011, -7.21], [-7.873, -0.021, -7.151], [-4.024, -3.988, -7.101], [-4.051, -0.021, -7.09], [-3.966, -6.048, -5.704], [-8.072, -6.009, -5.712], [-8.01, -2.017, -5.72], [-4.027, -1.998, -5.644], [-6.02, -2.007, -4.257], [-2.007, -2.007, -4.257], [-6.02, -6.02, -4.257], [-10.033, -6.02, -4.257], [-6.02, 0.0, -2.838], [-2.007, 0.0, -2.838], [-6.02, -4.013, -2.838], [-10.033, -4.013, -2.838], [-4.013, -4.013, -1.419], [-8.027, -4.013, -1.419], [0.0, 0.0, -1.419], [-4.013, 0.0, -1.419], [-4.013, -2.007, 0.0], [-8.027, -2.007, 0.0], [-4.013, -6.02, 0.0], [-8.027, -6.02, 0.0], [-10.033, -6.02, 1.419], [-6.02, -6.02, 1.419], [-6.02, -2.007, 1.419], [-2.007, -2.007, 1.419], [-10.033, -4.013, 2.838], [-6.02, -4.013, 2.838], [-6.02, 0.0, 2.838], [-2.007, 0.0, 2.838], [-8.027, -8.027, 4.257], [-4.013, -8.027, 4.257], [-4.013, -4.013, 4.257], [-8.027, -4.013, 4.257], [-7.989, -6.035, 5.747], [-4.031, -6.021, 5.639], [-4.032, -1.989, 5.718], [-8.042, -2.012, 5.647], [-10.098, -6.072, 7.062], [-6.097, -2.008, 7.119], [-1.973, -1.971, 7.116], [-5.92, -6.047, 7.201], [-2.111, -4.048, 8.417], [-6.002, -3.983, 8.603], [-6.238, 0.013, 8.579], [-1.599, -0.034, 8.659], [-3.909, -0.433, 9.525], [-8.125, -4.395, 9.82], [-4.384, -2.836, 10.158], [-7.827, -0.438, 10.448], [-9.266, -6.71, 10.684], [-2.548, -4.177, 10.825], [-6.323, -7.162, 11.135], [-3.826, -6.175, 11.394], [-5.984, -1.827, 11.803], [-8.206, -3.04, 11.865], [-1.826, -1.257, 12.304], [-7.749, -5.52, 12.336], [-4.527, -0.128, 12.991], [-3.607, -2.84, 13.038], [-10.145, -5.584, 13.161], [-5.002, -6.489, 13.632], [-7.542, -1.031, 13.703], [-6.267, -3.817, 13.709], [-9.109, -3.349, 14.728], [-2.336, -0.696, 14.775], [-7.73, -6.022, 14.832], [-7.1, -2.524, 15.112], [-5.684, -5.19, 15.153], [-4.325, -7.79, 15.164], [-8.378, -7.994, 15.053], [-3.081, -2.64, 15.048], [-9.728, -5.279, 15.183], [-5.034, -1.864, 15.44], [-10.332, -7.218, 15.538], [-3.684, -4.554, 15.488], [-6.669, -3.992, 16.563], [-8.04, -1.339, 16.556], [-5.366, -6.694, 16.561], [-9.259, -5.019, 17.243], [-2.615, -2.377, 17.184], [-7.969, -7.742, 17.193], [-4.218, -4.557, 18.291], [-5.58, -1.88, 18.249], [-10.933, -7.254, 18.281], [-2.174, -3.798, 18.654], [-3.519, -1.162, 18.619], [-8.887, -6.513, 18.645], [-4.864, -6.495, 18.636], [-6.193, -3.803, 18.657], [-7.558, -1.158, 18.642], [-8.162, -3.074, 19.102], [-1.487, -0.404, 19.038], [-6.828, -5.741, 18.926], [-9.817, -5.279, 20.08], [-3.066, -2.573, 20.096], [-8.434, -7.965, 20.073], [-4.381, -6.303, 20.712], [-5.635, -3.575, 20.718], [-7.03, -0.939, 20.73], [-7.39, -5.687, 21.641], [-8.716, -3.093, 22.028], [-1.976, -0.432, 22.073]]}, "structure_relaxed_in_r2scan": {"lattice_angstrom": [[-8.027, 0.0, 0.0], [-4.013, -8.027, 0.0], [0.154, 4.009, 36.168]], "species": ["B", "B", "B", "B", "B", "B", "Pd", "Pd", "Pd", "Pd", "Pd", "Pd", "Pd", "Ge", "Ge", "Ge", "Ge", "Pd", "Pd", "Pd", "Pd", "Pd", "Pd", "Pd", "Ge", "Ge", "Ge", "Ge", "Ge", "Ge", "Ge", "Ge", "Ge", "Ge", "Ge", "Ge", "Ge", "Ge", "Ge", "Ge", "Ge", "Ge", "Ge", "Ge", "Ge", "Ge", "Ge", "Ge", "Ge", "Ge", "Ge", "Ge", "Ge", "Ge", "Ge", "Ge", "Ge", "Ge", "Ge", "Ge", "Ge", "Ge", "Ge", "Ge", "Ge", "Ge", "Ge", "Ge", "Ge", "Ge", "Ge", "Ge", "Ge", "Ge", "Ge", "Ge", "Ge", "Ge", "Ge", "Pd", "Pd", "Pd", "Pd", "Ge", "Ge", "Pd", "Ge", "Ge", "Pd", "Pd", "Pd", "Pd", "Pd", "Pd", "Pd", "Pd", "Pd", "B", "B", "B", "B", "B", "B", "Pd", "Pd", "Pd", "Pd", "Pd", "Pd", "Pd", "Pd", "Pd", "Pd", "Pd", "Pd", "B", "B", "B", "B", "B", "B", "Pd", "Pd", "Pd", "Pd", "Pd", "Pd", "Pd", "Pd", "Pd", "Pd", "Pd", "Pd"], "cartesian_positions_angstrom": [[-10.752, -6.296, -14.01], [-5.406, -0.937, -14.028], [-4.027, -3.562, -14.035], [-1.394, -1.051, -14.052], [-8.012, -3.66, -14.032], [-6.676, -6.318, -14.02], [-6.014, -2.853, -13.637], [-7.33, -0.161, -13.614], [-4.647, -5.506, -13.523], [-6.212, -7.804, -12.642], [-8.716, -2.356, -12.569], [-7.514, -5.097, -12.52], [-3.61, -2.839, -12.063], [-9.749, -4.384, -11.363], [-5.755, -3.899, -11.215], [-4.086, -7.507, -11.155], [-3.94, -0.53, -10.985], [-6.451, -1.318, -10.981], [-9.418, -6.705, -10.52], [-6.346, -6.432, -10.19], [-3.771, -5.188, -10.248], [-1.827, -1.494, -10.167], [-7.846, -3.615, -9.868], [-4.579, -2.603, -9.343], [-2.182, -3.552, -8.757], [-5.894, -0.381, -8.704], [-6.016, -4.692, -8.447], [-5.985, -7.978, -8.337], [-8.136, -4.006, -7.211], [-7.87, -0.022, -7.167], [-4.02, -3.971, -7.091], [-4.045, 0.0, -7.072], [-3.964, -6.056, -5.707], [-8.066, -5.994, -5.702], [-8.01, -2.011, -5.72], [-4.026, -1.985, -5.638], [-6.02, -2.007, -4.257], [-2.007, -2.007, -4.257], [-6.02, -6.02, -4.257], [-10.033, -6.02, -4.257], [-6.02, 0.0, -2.838], [-2.007, 0.0, -2.838], [-6.02, -4.013, -2.838], [-10.033, -4.013, -2.838], [-4.013, -4.013, -1.419], [-8.027, -4.013, -1.419], [0.0, 0.0, -1.419], [-4.013, 0.0, -1.419], [-4.013, -2.007, 0.0], [-8.027, -2.007, 0.0], [-4.013, -6.02, 0.0], [-8.027, -6.02, 0.0], [-10.033, -6.02, 1.419], [-6.02, -6.02, 1.419], [-6.02, -2.007, 1.419], [-2.007, -2.007, 1.419], [-10.033, -4.013, 2.838], [-6.02, -4.013, 2.838], [-6.02, 0.0, 2.838], [-2.007, 0.0, 2.838], [-8.027, -8.027, 4.257], [-4.013, -8.027, 4.257], [-4.013, -4.013, 4.257], [-8.027, -4.013, 4.257], [-8.0, -6.031, 5.75], [-4.043, -6.021, 5.628], [-4.032, -1.984, 5.713], [-8.041, -2.009, 5.641], [-10.12, -6.072, 7.061], [-6.094, -2.008, 7.113], [-1.972, -1.96, 7.117], [-5.927, -6.052, 7.196], [-2.096, -4.03, 8.405], [-6.012, -3.991, 8.58], [-6.226, 0.012, 8.572], [-1.588, -0.031, 8.653], [-3.879, -0.473, 9.504], [-8.133, -4.423, 9.823], [-4.348, -2.902, 10.106], [-7.802, -0.48, 10.43], [-9.258, -6.789, 10.669], [-2.529, -4.266, 10.819], [-6.253, -7.237, 11.165], [-3.787, -6.257, 11.444], [-5.954, -1.877, 11.812], [-8.186, -3.062, 11.858], [-1.862, -1.364, 12.279], [-7.712, -5.549, 12.286], [-4.499, -0.157, 12.984], [-3.664, -2.919, 13.005], [-10.095, -5.612, 13.169], [-5.018, -6.48, 13.654], [-7.589, -1.03, 13.672], [-6.314, -3.821, 13.725], [-9.134, -3.336, 14.722], [-2.368, -0.686, 14.785], [-7.77, -6.008, 14.841], [-7.137, -2.524, 15.116], [-5.725, -5.206, 15.167], [-4.366, -7.822, 15.15], [-8.412, -7.962, 15.05], [-3.111, -2.632, 15.004], [-9.769, -5.273, 15.186], [-5.058, -1.838, 15.383], [-10.377, -7.218, 15.536], [-3.721, -4.54, 15.454], [-6.618, -3.972, 16.576], [-8.053, -1.347, 16.564], [-5.342, -6.692, 16.577], [-9.287, -5.004, 17.232], [-2.682, -2.372, 17.168], [-8.009, -7.732, 17.189], [-4.201, -4.535, 18.33], [-5.569, -1.858, 18.257], [-10.913, -7.24, 18.305], [-2.161, -3.768, 18.637], [-3.523, -1.145, 18.624], [-8.875, -6.499, 18.641], [-4.848, -6.475, 18.645], [-6.175, -3.786, 18.68], [-7.557, -1.136, 18.63], [-8.153, -3.055, 19.055], [-1.497, -0.378, 19.003], [-6.826, -5.727, 18.896], [-9.759, -5.239, 20.068], [-2.991, -2.537, 20.097], [-8.387, -7.928, 20.089], [-4.365, -6.259, 20.706], [-5.623, -3.52, 20.719], [-7.068, -0.909, 20.72], [-7.31, -5.653, 21.642], [-8.631, -3.037, 22.0], [-1.92, -0.384, 22.096]]}}, {"contact_face": "(111)", "contact_strains_percent": [0.8, -2.1], "area_angstrom2": 96.6, "formula": "B29Ge96Pd74", "electron_barrier_eV": 0.54, "hole_barrier_eV": 0.11, "interface_energy_J_per_m2": 0.53, "k_mesh": [6, 2, 1], "largest_force_eV_per_angstrom": 0.081, "relaxation_settled": true, "thickest_mixed_layer_angstrom": 1.0, "contact_atoms": 103, "contact_atoms_over_3.6_angstrom_from_the_semiconductors": 70, "structure_from_the_learned_potential": {"lattice_angstrom": [[4.013, 4.013, 0.0], [-12.04, 12.04, 0.0], [-2.089, 3.82, 36.613]], "species": ["Pd", "Pd", "Pd", "Pd", "Pd", "Pd", "B", "B", "B", "Pd", "Pd", "Pd", "Pd", "Pd", "Pd", "B", "B", "B", "Pd", "Pd", "Pd", "Pd", "B", "Pd", "Pd", "B", "Pd", "Pd", "Pd", "Pd", "Pd", "Pd", "Ge", "Ge", "Ge", "Ge", "Pd", "Ge", "Ge", "Ge", "Ge", "Ge", "Ge", "Ge", "Ge", "Ge", "Ge", "Ge", "Ge", "Ge", "Ge", "Ge", "Ge", "Ge", "Ge", "Ge", "Ge", "Ge", "Ge", "Ge", "Ge", "Ge", "Ge", "Ge", "Ge", "Ge", "Ge", "Ge", "Ge", "Ge", "Ge", "Ge", "Ge", "Ge", "Ge", "Ge", "Ge", "Ge", "Ge", "Ge", "Ge", "Ge", "Ge", "Ge", "Ge", "Ge", "Ge", "Ge", "Ge", "Ge", "Ge", "Ge", "Ge", "Ge", "Ge", "Ge", "Ge", "Ge", "Ge", "Ge", "Ge", "Ge", "Ge", "Ge", "Ge", "Ge", "Ge", "Ge", "Ge", "Ge", "Ge", "Ge", "Ge", "Ge", "Ge", "Ge", "Ge", "Ge", "Ge", "Ge", "Ge", "Ge", "Ge", "Pd", "Ge", "Ge", "Ge", "Ge", "Ge", "Ge", "Pd", "Pd", "Pd", "Pd", "Pd", "Pd", "Pd", "Pd", "Pd", "Pd", "Pd", "Pd", "B", "B", "B", "Pd", "Pd", "Pd", "Pd", "Pd", "Pd", "B", "B", "B", "Pd", "Pd", "Pd", "Pd", "Pd", "Pd", "B", "B", "B", "Pd", "Pd", "Pd", "Pd", "Pd", "Pd", "B", "B", "B", "Pd", "Pd", "Pd", "Pd", "Pd", "Pd", "B", "B", "B", "Pd", "Pd", "Pd", "Pd", "Pd", "Pd", "B", "B", "B", "Pd", "Pd", "Pd", "Pd", "Pd", "Pd", "B", "B", "B"], "cartesian_positions_angstrom": [[-6.201, 12.776, -14.402], [-4.832, 10.045, -14.423], [-3.524, 7.417, -14.414], [-0.861, 2.122, -14.379], [-7.562, 15.493, -14.386], [-2.298, 4.77, -14.428], [1.145, 6.764, -14.231], [-8.141, 13.508, -14.097], [-5.481, 8.013, -14.06], [-7.462, 8.695, -14.028], [-8.8, 11.506, -13.998], [0.541, 4.749, -14.017], [1.868, 2.074, -13.926], [-2.054, 10.022, -13.84], [-0.825, 7.427, -13.943], [-4.894, 11.644, -13.022], [0.288, 1.027, -12.977], [-2.427, 6.366, -12.979], [-6.588, 10.719, -12.243], [1.15, 6.709, -12.07], [-5.409, 8.074, -11.996], [2.697, 4.054, -12.059], [-8.523, 11.388, -11.956], [-8.063, 13.484, -11.856], [-9.17, 9.374, -11.854], [0.74, 4.664, -11.901], [-4.021, 5.532, -11.83], [-1.242, 5.088, -11.787], [-3.852, 10.396, -11.665], [-10.515, 12.059, -11.604], [0.178, 2.616, -11.538], [-2.371, 7.891, -11.542], [-5.866, 6.116, -10.23], [-9.868, 14.182, -10.128], [-5.712, 10.077, -10.018], [-1.685, 2.063, -9.992], [-8.139, 11.167, -9.94], [-6.501, 13.979, -9.866], [-2.484, 5.953, -9.874], [-2.046, 8.093, -8.661], [-5.943, 8.034, -8.632], [-10.134, 12.175, -8.572], [2.076, 4.084, -8.565], [-2.03, 3.98, -8.486], [-5.991, 12.033, -8.472], [-0.061, 7.991, -7.133], [0.033, 4.061, -7.14], [-3.994, 8.044, -7.138], [-8.064, 11.971, -7.126], [-7.941, 8.033, -7.136], [3.994, 4.037, -7.051], [-8.028, 10.008, -5.671], [-8.026, 14.017, -5.695], [-4.015, 6.014, -5.713], [-4.005, 10.038, -5.695], [0.005, 2.057, -5.68], [-0.006, 6.025, -5.671], [-2.007, 10.033, -4.257], [-6.02, 10.033, -4.257], [2.007, 6.02, -4.257], [-2.007, 6.02, -4.257], [-6.02, 14.047, -4.257], [2.007, 2.007, -4.257], [-6.02, 8.027, -2.838], [-6.02, 12.04, -2.838], [-2.007, 4.013, -2.838], [-2.007, 8.027, -2.838], [-10.033, 12.04, -2.838], [2.007, 4.013, -2.838], [0.0, 8.027, -1.419], [-4.013, 8.027, -1.419], [4.013, 4.013, -1.419], [0.0, 4.013, -1.419], [-4.013, 12.04, -1.419], [-8.027, 12.04, -1.419], [-4.013, 6.02, 0.0], [-4.013, 10.033, 0.0], [0.0, 2.007, 0.0], [0.0, 6.02, 0.0], [-8.027, 10.033, 0.0], [-8.027, 14.047, 0.0], [2.007, 6.02, 1.419], [-2.007, 6.02, 1.419], [-6.02, 14.047, 1.419], [2.007, 2.007, 1.419], [-2.007, 10.033, 1.419], [-6.02, 10.033, 1.419], [-2.007, 4.013, 2.838], [-2.007, 8.027, 2.838], [-10.033, 12.04, 2.838], [2.007, 4.013, 2.838], [-6.02, 8.027, 2.838], [-6.02, 12.04, 2.838], [4.013, 4.013, 4.257], [0.0, 4.013, 4.257], [-4.013, 12.04, 4.257], [-8.027, 12.04, 4.257], [0.0, 8.027, 4.257], [-4.013, 8.027, 4.257], [-0.034, 2.014, 5.698], [-0.014, 6.018, 5.701], [-8.005, 10.036, 5.678], [-8.081, 14.042, 5.674], [-4.0, 6.008, 5.69], [-3.967, 10.04, 5.671], [-6.05, 14.063, 7.035], [-5.961, 10.043, 7.082], [-1.978, 9.976, 7.136], [-2.017, 5.994, 7.15], [-2.034, 2.03, 7.158], [1.955, 2.019, 7.142], [-5.795, 8.018, 8.48], [-6.0, 12.087, 8.455], [1.976, 4.032, 8.588], [-10.203, 11.993, 8.512], [-2.047, 4.021, 8.638], [-2.027, 7.972, 8.613], [-7.789, 8.274, 9.784], [-0.016, 4.021, 10.03], [-8.173, 12.003, 9.851], [-0.068, 8.012, 10.091], [3.93, 3.926, 10.098], [-3.963, 7.982, 10.148], [-5.883, 11.946, 10.972], [-3.919, 10.22, 11.221], [0.039, 2.009, 11.487], [-7.702, 10.131, 11.468], [-8.48, 13.84, 11.465], [-0.023, 5.995, 11.579], [-4.589, 5.654, 11.896], [-3.842, 7.808, 12.702], [-2.311, 5.252, 12.803], [3.908, 3.799, 12.927], [-1.904, 2.216, 12.919], [-9.173, 11.316, 13.185], [-5.633, 10.184, 13.034], [-6.927, 12.984, 13.167], [1.795, 1.845, 13.198], [0.253, 4.133, 13.21], [-2.551, 10.28, 13.259], [-1.042, 7.608, 13.277], [-8.146, 8.612, 13.384], [-10.843, 10.739, 14.205], [-1.555, 3.905, 14.161], [-4.158, 9.299, 14.206], [-4.349, 5.641, 15.05], [-5.743, 8.231, 15.144], [2.24, 4.305, 15.155], [-8.407, 13.78, 15.33], [-7.184, 10.956, 15.206], [0.944, 6.989, 15.292], [-7.734, 8.94, 15.367], [1.628, 2.326, 15.339], [-1.007, 7.682, 15.372], [-10.981, 12.321, 15.617], [-0.353, 2.876, 15.648], [-1.558, 5.568, 15.578], [-2.994, 8.228, 15.576], [-4.342, 10.891, 15.634], [-5.689, 13.642, 15.715], [2.124, 5.808, 16.592], [-7.235, 12.526, 16.577], [-4.554, 7.143, 16.506], [-0.846, 7.473, 17.497], [1.826, 2.152, 17.522], [-7.492, 8.812, 17.493], [0.551, 4.794, 17.542], [-8.812, 11.534, 17.565], [-6.129, 6.128, 17.468], [-1.441, 5.434, 17.692], [-10.802, 12.16, 17.742], [-4.092, 10.812, 17.745], [-3.415, 6.094, 17.937], [-0.739, 0.759, 18.01], [-6.083, 11.453, 17.987], [-2.064, 3.429, 18.006], [-7.406, 14.15, 18.01], [-4.698, 8.777, 17.945], [1.71, 3.735, 18.958], [-7.657, 10.412, 18.912], [-4.984, 5.061, 18.891], [-1.214, 5.357, 19.834], [-10.585, 12.028, 19.861], [-3.898, 10.713, 19.85], [0.138, 2.685, 19.876], [-9.22, 9.359, 19.853], [-2.536, 8.02, 19.833], [-1.845, 3.344, 20.108], [-7.195, 14.0, 20.099], [-4.512, 8.696, 20.058], [-3.825, 4.007, 20.318], [-9.169, 14.67, 20.332], [-6.502, 9.333, 20.299], [1.554, 5.342, 20.376], [-7.797, 11.977, 20.364], [-5.134, 6.675, 20.284], [1.285, 1.603, 21.264], [-8.076, 8.344, 21.291], [-1.371, 6.939, 21.243]]}, "structure_relaxed_in_r2scan": {"lattice_angstrom": [[4.013, 4.013, 0.0], [-12.04, 12.04, 0.0], [-2.081, 3.834, 36.599]], "species": ["Pd", "Pd", "Pd", "Pd", "Pd", "Pd", "B", "B", "B", "Pd", "Pd", "Pd", "Pd", "Pd", "Pd", "B", "B", "B", "Pd", "Pd", "Pd", "Pd", "B", "Pd", "Pd", "B", "Pd", "Pd", "Pd", "Pd", "Pd", "Pd", "Ge", "Ge", "Ge", "Ge", "Pd", "Ge", "Ge", "Ge", "Ge", "Ge", "Ge", "Ge", "Ge", "Ge", "Ge", "Ge", "Ge", "Ge", "Ge", "Ge", "Ge", "Ge", "Ge", "Ge", "Ge", "Ge", "Ge", "Ge", "Ge", "Ge", "Ge", "Ge", "Ge", "Ge", "Ge", "Ge", "Ge", "Ge", "Ge", "Ge", "Ge", "Ge", "Ge", "Ge", "Ge", "Ge", "Ge", "Ge", "Ge", "Ge", "Ge", "Ge", "Ge", "Ge", "Ge", "Ge", "Ge", "Ge", "Ge", "Ge", "Ge", "Ge", "Ge", "Ge", "Ge", "Ge", "Ge", "Ge", "Ge", "Ge", "Ge", "Ge", "Ge", "Ge", "Ge", "Ge", "Ge", "Ge", "Ge", "Ge", "Ge", "Ge", "Ge", "Ge", "Ge", "Ge", "Ge", "Ge", "Ge", "Ge", "Ge", "Pd", "Ge", "Ge", "Ge", "Ge", "Ge", "Ge", "Pd", "Pd", "Pd", "Pd", "Pd", "Pd", "Pd", "Pd", "Pd", "Pd", "Pd", "Pd", "B", "B", "B", "Pd", "Pd", "Pd", "Pd", "Pd", "Pd", "B", "B", "B", "Pd", "Pd", "Pd", "Pd", "Pd", "Pd", "B", "B", "B", "Pd", "Pd", "Pd", "Pd", "Pd", "Pd", "B", "B", "B", "Pd", "Pd", "Pd", "Pd", "Pd", "Pd", "B", "B", "B", "Pd", "Pd", "Pd", "Pd", "Pd", "Pd", "B", "B", "B", "Pd", "Pd", "Pd", "Pd", "Pd", "Pd", "B", "B", "B"], "cartesian_positions_angstrom": [[-6.204, 12.778, -14.379], [-4.869, 10.04, -14.422], [-3.533, 7.426, -14.372], [-0.874, 2.179, -14.302], [-7.605, 15.516, -14.385], [-2.356, 4.78, -14.395], [1.12, 6.78, -14.191], [-8.135, 13.509, -14.09], [-5.492, 7.993, -14.066], [-7.463, 8.631, -14.041], [-8.771, 11.489, -13.972], [0.555, 4.74, -14.009], [1.872, 2.04, -13.951], [-2.023, 9.998, -13.81], [-0.846, 7.413, -13.926], [-4.95, 11.63, -13.035], [0.312, 1.017, -12.968], [-2.429, 6.369, -12.936], [-6.596, 10.668, -12.21], [1.084, 6.706, -12.028], [-5.336, 8.094, -12.013], [2.694, 4.084, -12.011], [-8.516, 11.371, -11.918], [-8.067, 13.492, -11.895], [-9.147, 9.332, -11.83], [0.723, 4.678, -11.897], [-4.028, 5.522, -11.803], [-1.264, 5.046, -11.763], [-3.822, 10.469, -11.669], [-10.51, 12.032, -11.583], [0.213, 2.604, -11.54], [-2.354, 7.898, -11.516], [-5.874, 6.126, -10.18], [-9.825, 14.164, -10.084], [-5.646, 10.055, -10.011], [-1.687, 2.072, -9.989], [-8.127, 11.052, -9.901], [-6.566, 13.992, -9.868], [-2.501, 5.982, -9.873], [-2.026, 8.094, -8.628], [-5.956, 8.042, -8.602], [-10.127, 12.145, -8.564], [2.078, 4.09, -8.552], [-2.03, 3.992, -8.484], [-6.002, 12.042, -8.478], [-0.046, 7.995, -7.108], [0.033, 4.055, -7.13], [-3.992, 8.05, -7.121], [-8.058, 11.996, -7.095], [-7.961, 8.028, -7.116], [3.987, 4.041, -7.037], [-8.029, 10.01, -5.668], [-8.028, 14.036, -5.68], [-4.015, 6.02, -5.706], [-4.008, 10.038, -5.683], [0.007, 2.054, -5.674], [-0.004, 6.022, -5.665], [-2.007, 10.033, -4.257], [-6.02, 10.033, -4.257], [2.007, 6.02, -4.257], [-2.007, 6.02, -4.257], [-6.02, 14.047, -4.257], [2.007, 2.007, -4.257], [-6.02, 8.027, -2.838], [-6.02, 12.04, -2.838], [-2.007, 4.013, -2.838], [-2.007, 8.027, -2.838], [-10.033, 12.04, -2.838], [2.007, 4.013, -2.838], [0.0, 8.027, -1.419], [-4.013, 8.027, -1.419], [4.013, 4.013, -1.419], [0.0, 4.013, -1.419], [-4.013, 12.04, -1.419], [-8.027, 12.04, -1.419], [-4.013, 6.02, 0.0], [-4.013, 10.033, 0.0], [0.0, 2.007, 0.0], [0.0, 6.02, 0.0], [-8.027, 10.033, 0.0], [-8.027, 14.047, 0.0], [2.007, 6.02, 1.419], [-2.007, 6.02, 1.419], [-6.02, 14.047, 1.419], [2.007, 2.007, 1.419], [-2.007, 10.033, 1.419], [-6.02, 10.033, 1.419], [-2.007, 4.013, 2.838], [-2.007, 8.027, 2.838], [-10.033, 12.04, 2.838], [2.007, 4.013, 2.838], [-6.02, 8.027, 2.838], [-6.02, 12.04, 2.838], [4.013, 4.013, 4.257], [0.0, 4.013, 4.257], [-4.013, 12.04, 4.257], [-8.027, 12.04, 4.257], [0.0, 8.027, 4.257], [-4.013, 8.027, 4.257], [-0.028, 2.015, 5.693], [-0.015, 6.018, 5.7], [-8.003, 10.034, 5.683], [-8.079, 14.038, 5.674], [-4.004, 6.009, 5.69], [-3.967, 10.041, 5.67], [-6.048, 14.072, 7.037], [-5.956, 10.035, 7.081], [-1.983, 9.972, 7.137], [-2.021, 6.006, 7.143], [-2.031, 2.033, 7.142], [1.962, 2.009, 7.138], [-5.777, 8.011, 8.468], [-5.998, 12.085, 8.433], [1.972, 4.031, 8.551], [-10.204, 11.992, 8.518], [-2.046, 4.027, 8.616], [-2.028, 7.977, 8.613], [-7.747, 8.318, 9.797], [-0.008, 4.042, 9.991], [-8.199, 12.027, 9.898], [-0.059, 8.015, 10.078], [3.9, 3.957, 10.082], [-3.963, 8.033, 10.146], [-5.887, 11.954, 10.895], [-3.89, 10.267, 11.192], [0.051, 2.032, 11.431], [-7.66, 10.145, 11.5], [-8.678, 13.873, 11.439], [0.032, 5.998, 11.56], [-4.62, 5.626, 11.891], [-3.901, 7.799, 12.673], [-2.344, 5.253, 12.828], [3.924, 3.749, 12.879], [-1.859, 2.164, 12.946], [-9.185, 11.347, 13.155], [-5.603, 10.222, 13.006], [-6.984, 13.043, 13.06], [1.718, 1.859, 13.243], [0.236, 4.159, 13.187], [-2.573, 10.28, 13.258], [-1.03, 7.576, 13.261], [-8.186, 8.624, 13.364], [-10.834, 10.731, 14.186], [-1.537, 3.882, 14.136], [-4.167, 9.299, 14.203], [-4.385, 5.66, 15.021], [-5.743, 8.253, 15.139], [2.255, 4.252, 15.134], [-8.402, 13.71, 15.28], [-7.219, 10.962, 15.138], [0.954, 7.04, 15.29], [-7.718, 8.933, 15.346], [1.65, 2.282, 15.376], [-1.002, 7.698, 15.351], [-10.968, 12.281, 15.621], [-0.334, 2.85, 15.614], [-1.487, 5.565, 15.538], [-2.994, 8.197, 15.524], [-4.315, 10.887, 15.63], [-5.687, 13.599, 15.653], [2.122, 5.782, 16.534], [-7.212, 12.493, 16.551], [-4.559, 7.148, 16.491], [-0.891, 7.484, 17.482], [1.822, 2.159, 17.52], [-7.493, 8.823, 17.481], [0.563, 4.829, 17.549], [-8.805, 11.549, 17.556], [-6.128, 6.132, 17.461], [-1.432, 5.442, 17.666], [-10.796, 12.166, 17.748], [-4.08, 10.808, 17.743], [-3.414, 6.049, 17.888], [-0.731, 0.762, 17.975], [-6.074, 11.43, 17.967], [-2.007, 3.418, 17.964], [-7.356, 14.138, 17.964], [-4.631, 8.758, 17.938], [1.728, 3.746, 18.956], [-7.664, 10.404, 18.895], [-4.99, 5.063, 18.888], [-1.257, 5.367, 19.828], [-10.634, 12.044, 19.853], [-3.931, 10.725, 19.86], [0.148, 2.732, 19.904], [-9.22, 9.382, 19.866], [-2.54, 8.041, 19.855], [-1.846, 3.35, 20.076], [-7.193, 14.009, 20.073], [-4.514, 8.697, 20.071], [-3.825, 3.979, 20.276], [-9.165, 14.643, 20.305], [-6.504, 9.313, 20.273], [1.6, 5.341, 20.361], [-7.764, 11.972, 20.334], [-5.103, 6.662, 20.292], [1.291, 1.614, 21.276], [-8.081, 8.355, 21.304], [-1.379, 6.944, 21.247]]}}], "notes_on_the_results": {"notes": ["in 1 of its 2 cells the two crystals have mixed, so the interface isn't abrupt: the barrier there is that of the mixed layer found, and not of the contact's own crystal and face, and the interface energy includes the heat of that reaction, as far as this thin cell and short search let it go", "the search could add or remove atoms at the chemical potentials given, as if from a reservoir, and the interface energy includes what that gained; had the two crystals been their only source, with pure elements left over, the same cells would give 0.63 J/m², or less if those elements reacted in turn"]}, "run_times": ["structure search with the learned potential PET-MAD, 8 runs (132 to 214 atoms): 547 to 950 s each on 16 vCPUs (AMD EPYC, Intel Xeon).", "r²SCAN relaxation in our DFT code, 2 runs (133 to 199 atoms): 148 to 306 s each on 16 vCPUs (AMD EPYC, Intel Xeon).", "r²SCAN single point in our DFT code (133 atoms): 1,223 s on 16 vCPUs (Intel Xeon).", "r²SCAN single point in our DFT code (199 atoms): 668 s on 60 vCPUs (Intel Xeon)."]}